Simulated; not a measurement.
{"formula": "Ti5ZnIn4", "space_group": "P4/mmm", "property": "electric field gradients and quadrupole couplings", "method": {"name": "r²SCAN", "program": "dft", "known_error": "In our tests on 74 crystals, none a known magnet or with a U, 83 quadrupole couplings lay typically 10% from the measured ones, but small ones can be far off, and in four salts with nearly degenerate d orbitals Fe's Mössbauer splittings were mostly 1.6 to 3 times too large."}, "notes": ["The gradients are for atoms at rest. Vzz is the tensor's principal value of largest size. A coupling is the size of eQVzz/h, for the isotope's tabulated quadrupole moment Q (Stone, IAEA, INDC(NDS)-0833, 2021). A site's number counts its element's sites in the structure's order.", "Spin–orbit coupling is left out, which can move the gradients at and beside In. In our tests it moved some heavy elements' by next to nothing, and Bi's in Bi₂Se₃ by over half.", "The gradients are those of the magnetic state, whose order, uneven filling of the orbitals or slight distortion can give a site a gradient or an asymmetry that the structure's symmetry forbids. Where it makes a site's atoms differ, the largest is given. An NQR line leaves out the hyperfine field of that order, which would split it.", "The remaining notes are on the crystal's structure and ground state.", "r²SCAN can give a metal moments that are too large, or that the real one lacks, and can choose the wrong order."], "caution": "Some of these results are doubtful; see the notes after them.", "values": {"sites": {"Ti1": {"Vzz_1e21_V_per_m2": 3.47, "asymmetry": 0.0, "isotope": "49Ti", "quadrupole_coupling_size_MHz": 20.7, "highest_NQR_line_MHz": 4.45}, "Ti2": {"Vzz_1e21_V_per_m2": 3.29, "asymmetry": 0.0, "isotope": "49Ti", "quadrupole_coupling_size_MHz": 19.7, "highest_NQR_line_MHz": 4.21}, "Ti3": {"Vzz_1e21_V_per_m2": 1.48, "asymmetry": 0.0, "isotope": "49Ti", "quadrupole_coupling_size_MHz": 8.82, "highest_NQR_line_MHz": 1.89}, "Zn": {"Vzz_1e21_V_per_m2": -4.94, "asymmetry": 0.0, "isotope": "67Zn", "quadrupole_coupling_size_MHz": 14.6, "highest_NQR_line_MHz": 4.37}, "In1": {"Vzz_1e21_V_per_m2": -12.8, "asymmetry": 0.0, "Vzz_axis": "along c", "isotope": "115In", "quadrupole_coupling_size_MHz": 240, "highest_NQR_line_MHz": 39.9}, "In2": {"Vzz_1e21_V_per_m2": -12.6, "asymmetry": 0.0, "Vzz_axis": "along c", "isotope": "115In", "quadrupole_coupling_size_MHz": 235, "highest_NQR_line_MHz": 39.2}}}, "structure": {"cell": {"a": 2.958, "c": 20.969}, "sites": [["Ti", "1a", 0, 0, 0], ["Ti", "2g", 0, 0, 0.2049], ["Ti", "2g", 0, 0, 0.4131], ["Zn", "1d", 0.5, 0.5, 0.5], ["In", "2h", 0.5, 0.5, 0.1025], ["In", "2h", 0.5, 0.5, 0.308]], "relaxed_in": "r²SCAN", "starting_structure": "a calculated one from the Alexandria database"}, "ground_state": {"method": "r²SCAN", "program": "dft", "energy_above_hull_meV_per_atom": 15, "magnetic_order": "ferrimagnetic", "kind_of_order_is_decided_in_this_method": false}, "notes_on_the_results": {"notes": ["By Löwdin's projections, In1's p orbital along the axis of Vzz holds 1.03 electrons, and the two across it 0.76 each on average; In2's p orbital along the axis of Vzz holds 1.06 electrons, and the two across it 0.77 each on average. These counts move charge from anions to cations, so they compare only between sites with like neighbours, and to about 0.03 electron. In our tests such counts followed large changes of a gradient, but not always those of about 10%.", "At Ti1, Ti2, Ti3 and Zn, a coarser mesh of k-points may change the gradient by up to a quarter, or by 0.04 × 10²¹ V/m² where it is small.", "The remaining notes are on the crystal's structure and ground state.", "The magnetic order is undecided, since the lowest states are too close to rank with confidence."]}, "run_times": {"this_property": ["r²SCAN single point with electric field gradients, 2 runs (10 atoms, spin-polarised): 63 s (968 k-points) and 1.7 min (2,352 k-points) on 16 vCPUs (AMD EPYC).", "r²SCAN single point (10 atoms, 576 k-points, spin-polarised): 39 s on 16 vCPUs (AMD EPYC).", "Together these used 54 vCPU-minutes."]}}